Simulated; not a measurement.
{"formula": "Cs2BaNpO5", "space_group": "Immm", "property": "Bader charges", "method": {"name": "r²SCAN+U (U = 1 eV on Np), with Bader's analysis of the density", "program": "our DFT code", "known_error": "In our tests on over 100 crystals, our DFT code's and VASP's mean charges of an element differed by 0.01 e in the median, and by about 0.3 e at most, in perchlorates, where our DFT code's match a calculation with all the electrons."}, "notes": ["A Bader charge is not an oxidation state: in a salt it's usually smaller, and in an alloy it also counts how the atoms share the space.", "Our own script averages the atoms' charges, and gives any maximum of the density on a bond between two like atoms of a non-metal or metalloid to those atoms.", "The values leave out spin–orbit coupling.", "The remaining notes are on the crystal's structure and ground state.", "The ground state's moments on neptunium are the spins alone, without the orbital moments that spin–orbit coupling brings. The real moments on neptunium, and their order, may be quite different, or they may vanish.", "With spin–orbit coupling a gap in r²SCAN+U is usually too narrow, so it needn't be nearer the real one than the gap without.", "r²SCAN+U can choose the wrong magnetic order, or give one to a crystal that really has none."], "structure": {"cell": {"a": 4.289, "b": 6.134, "c": 14.195}, "sites": [["Cs", "4i", 0, 0, 0.2802], ["Ba", "2b", 0, 0.5, 0.5], ["Np", "2d", 0.5, 0, 0.5], ["O", "2c", 0.5, 0.5, 0], ["O", "8l", 0, 0.2607, 0.0984]], "relaxed_in": "r²SCAN+U (U = 1 eV on Np)", "starting_structure": "a calculated one from the Alexandria database"}, "values": {"mean_charges_e": {"Cs": 0.83, "Ba": 1.63, "Np": 2.75, "O": -1.21}, "mean_basin_volumes_Å3": {"Cs": 33.7, "Ba": 27.0, "Np": 13.6, "O": 15.7}}, "ground_state": {"method": "r²SCAN+U", "program": "our DFT code", "energy_above_hull_meV_per_atom": 30, "magnetic_order": "antiferromagnetic"}, "run_times": {"this_property": ["Our DFT code, r²SCAN+U single point with Bader charges (18 atoms, 120 k-points, spin-polarised): 30 s on 16 vCPUs (Intel Xeon)."]}}